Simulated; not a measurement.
{"what": "Modifying a surface, as before an etch: added F, on bare Mo(110)", "coverage": "4 F atoms in the cell, which is 4.8 per nm², or 1/3 for each (1×1) cell of the unreconstructed face", "series": "The coverage changes, through 1, 3, 4, 6, 9, 12, 18 and 24 in the cell.", "method": "Plane-wave PAW DFT in our DFT code, with a smooth cutoff centred on 570 eV, a shifted 4×4 mesh, a dipole correction, and Gaussian smearing of 0.2 eV, extrapolated to zero. Slabs and gases were relaxed in r²SCAN+rVV10. RPBE and rev-vdW-DF2 are single points on the r²SCAN+rVV10 structures and lattice, and of those only rev-vdW-DF2 has dispersion. The cell keeps the untreated lattice, so a modified layer can be strained. Energies have no zero-point, thermal or spin–orbit terms, and none is a barrier. Each slab's energy had a search for lower electronic states, spin-polarised ones included. Each gas is the lowest of a few shapes, in each functional's own lowest spin, which needn't be the measured ground state.", "starting_surface": "Mo₆₀, over 83.9 Å². The slab was cut from the bulk crystal, with 5 atomic layers. The lowest 2 are held at the bulk's places.", "search": "Basin hopping with short anneals, on the learned potentials PET-MAD-XS and PET-MAD-S (1.6), which have no spin, tried 6,667 structures, with the added atoms on the surface, in its bonds and beneath it. The lowest structures with other added elements were also tried here, first on a learned potential. The surface's own atoms could move, but none was added or lost. A structure didn't count if a molecule had come off, if two like added atoms had bonded, if one lay among the held atoms, or if it stood over 6 Å above the starting top. DFT calculated 16 of them and relaxed 14, with PET-MAD-S choosing the optimiser's steps. DFT ranked them without spin, apart from the few that had a search for lower states. The lowest in this cell needn't be the real surface's form, nor one that it can reach.", "known_errors": "This kind's check against measurements passed for structures, and missed for energies and levels. In r²SCAN+rVV10, 25 bond lengths of adatoms on metals, Si and Ge were off by a mean 1.3% (0.03 Å), and the commonest site was right in all 30 layers, though for I on Ni(100) the lowest structure was a rebuilt one, and not the measured overlayer. It overbound H, O, Cl and I on metals by a mean 12% of the bond to the free atom (0.41 eV in 14 cases, against a mark of 8%), and by 28% in the four with a halogen. On those 14, rev-vdW-DF2 erred by 12% and RPBE by 5%. They take the lowest calculated coverage, which can be below the measured one. In r²SCAN+rVV10, eight changes of a work function, ionisation energy or electron affinity were off by a mean 38% (0.51 eV, against a mark of 25%), and 11 of 12 measured signs were right. The largest error was 87% (2.6 eV), for O on diamond, where the search found a rebuilt layer that the real surface needn't have. Against nine measured enthalpies of reactions among main-group gases, the bare electronic energies were off by a mean 2% (0.16 eV) in r²SCAN+rVV10, 8% in RPBE, 5% in rev-vdW-DF2 and 2% in HSE06. Against four of tungsten's fluorides, which also lack spin–orbit coupling, r²SCAN+rVV10 overbound by a mean 7% (0.9 eV). Removal energies haven't been checked against measurements, and aren't etch rates. They can jump by several eV between coverages, with how well the hole heals. Of about 1,600 whose remaining atoms another calculation also reached, a fifth were over 10% lower with the rest in its lowest known form. RPBE's removal energies can be far below the others'. In one test each on Si, TiN and HfO₂, relaxing the slabs in RPBE at its own volume raised them by 1, 5 and 19% (up to 0.65 eV), which closed under a fifth of that difference. A second search, twice as hard and from another seed, ended over 0.05 eV a cell above or below the first in 3 of 78 plain overlayers, and in 33 of 76 rebuilt layers. Those 33 differed by a median 3% of the mean reaction energy (0.04 eV), and four by over 10%. On the same structures and one k-point, VASP differed from our DFT code by a mean 0.7% in both 173 reaction energies (0.01 eV) and 100 removal energies (0.03 eV). We relaxed two coverages of F on this face again in r²SCAN+rVV10, on a slab with two more free layers. That moved their mean energies from F₂ by under 1%, and their changes of the work function by at most 0.07 eV (3%).", "lowest_structure_in_r²SCAN+rVV10": "The added atoms lie on the surface, and break none of its back bonds.", "reaction_energies_eV (negative is downhill)": [{"reaction": "1/2 F₂(g) → F(surface)", "mean_from_the_starting_surface": {"r²SCAN+rVV10": -4.36, "RPBE": -3.68, "rev-vdW-DF2": -4.07}, "methods_on_its_sign": "they agree", "mean_from_3_to_4_in_the_cell": {"r²SCAN+rVV10": -4.34, "RPBE": -3.64, "rev-vdW-DF2": -4.03}}, {"reaction": "F(g) → F(surface)", "mean_from_the_starting_surface": {"r²SCAN+rVV10": -5.22, "RPBE": -4.66, "rev-vdW-DF2": -5.25}, "methods_on_its_sign": "they agree"}, {"reaction": "HF(g) → F(surface) + 1/2 H₂(g)", "mean_from_the_starting_surface": {"r²SCAN+rVV10": -1.55, "RPBE": -0.98, "rev-vdW-DF2": -1.36}, "methods_on_its_sign": "they agree"}], "taking_off_an_atom": {"about": "The energy to take one atom of the surface into the gas, alone or with ligands from within 5 Å. PET-MAD-S ranked up to 12 unlike atoms that have enough within that reach, mostly with only their own and the nearest others, and DFT relaxed what the easiest of those left behind. That had no further search, so each value is an upper bound on its reaction's energy in this cell. A lone atom was taken from a modified site. Bonds and moves are net changes, since a like atom can drop into the hole. Only these products were tried.", "from_this_surface": [{"leaves_as": "Mo(g)", "its_unpaired_electrons_in_r²SCAN+rVV10": 6, "energy_eV": {"r²SCAN+rVV10": 6.16, "RPBE": 5.53, "rev-vdW-DF2": 6.87}, "methods_on_the_sign": "they agree", "bonds_cut": {"Mo–Mo": 6, "Mo–F": 1}, "net_bonds_gained_by_the_rest": {"Mo–F": -1}, "atoms_tried": 6, "largest_move_of_the_rest_Å": 1.42}, {"leaves_as": "MoF₄(g)", "its_unpaired_electrons_in_r²SCAN+rVV10": 2, "energy_eV": {"r²SCAN+rVV10": 7.82, "RPBE": 5.33, "rev-vdW-DF2": 7.28}, "methods_on_the_sign": "they agree", "bonds_cut": {"Mo–Mo": 6, "Mo–F": 11}, "its_ligands": "It had 1 of its 4 ligands, and took 3 from other atoms.", "atoms_tried": 6, "largest_move_of_the_rest_Å": 0.21}], "from_the_starting_surface": [{"leaves_as": "Mo(g)", "its_unpaired_electrons_in_r²SCAN+rVV10": 6, "energy_eV": {"r²SCAN+rVV10": 7.62, "RPBE": 7.07, "rev-vdW-DF2": 8.24}, "methods_on_the_sign": "they agree", "bonds_cut": {"Mo–Mo": 6}, "atoms_tried": 1, "largest_move_of_the_rest_Å": 0.08}]}, "the_modified_layer": {"about": "All in r²SCAN+rVV10, as means over each group. For the surface's own atoms, two numbers are the values before and after the modification. Bonds are judged by distance. A back bond joins two of the starting surface's atoms, other than H and terminal groups, and counts as broken once it's 25% longer or another atom has gone into it. ICOHP (more negative for a stronger covalent bond, and not a bond energy) and the bond order ICOBI come from our DFT code's own, still provisional projection, and compare only between bonds of the same elements. Bader's charges are left out where their basins are in doubt. Löwdin's depend on the projection, and show only trends.", "added_atoms": [{"atoms": "4 F, bonded to 3 Mo", "height_over_those_Å": 1.45, "Bader_charge_e": -0.75, "Löwdin_charge_e": -0.51, "F–Mo": {"length_Å": 2.238, "range_Å": [2.12, 2.31], "ICOHP_eV": -1.85, "ICOBI": 0.2}}], "lowest_and_highest_added_atom_over_the_starting_top_Å": [1.48, 1.48], "mean_distance_to_the_nearest_like_added_atom_Å": {"F": 3.61}, "the_surface's_atoms": [{"atoms": "10 Mo, bonded to 1 F of the added atoms", "rise_Å": 0.02, "Bader_charge_e": [-0.07, 0.17], "change_of_Löwdin_charge_e": 0.17, "back_bonds_an_atom": {"before": 6.0, "kept": 6.0}, "kept_back_bonds": {"to": "Mo", "length_Å": [2.695, 2.705], "ICOHP_eV": [-2.27, -2.18], "ICOBI": [0.627, 0.597]}}, {"atoms": "1 Mo, bonded to 2 F of the added atoms", "rise_Å": 0.1, "Bader_charge_e": [-0.07, 0.34], "change_of_Löwdin_charge_e": 0.29, "back_bonds_an_atom": {"before": 6.0, "kept": 6.0}, "kept_back_bonds": {"to": "Mo", "length_Å": [2.695, 2.753], "ICOHP_eV": [-2.27, -2.1], "ICOBI": [0.627, 0.587]}}], "broken_back_bonds_in_the_cell": 0}, "levels_eV": {"work_function_before_and_after": {"r²SCAN+rVV10": [4.66, 4.72], "RPBE": [4.38, 4.47], "rev-vdW-DF2": [4.78, 4.88]}, "its_change": {"r²SCAN+rVV10": 0.06, "RPBE": 0.09, "rev-vdW-DF2": 0.1}}, "other_structures": {"others_that_r²SCAN+rVV10_relaxed_to_within_0.01_to_0.2_eV_a_cell": 9, "some_with_other_sites_or_bonds (which needn't be the next lowest)": [{"r²SCAN+rVV10_energy_above_this_one_eV_a_cell": 0.09, "added_atoms": "2 F bonded to 2 Mo; 2 F bonded to 3 Mo. Broken bonds of the surface's own: 0."}]}, "structure": {"about": "Relaxed in r²SCAN+rVV10, in Cartesian Å, and without its 36 deepest atoms.", "cell": [[10.428, 0.0, 0.0], [-3.792, 8.044, 0.0], [0.0, 0.0, 28.0]], "added": ["F -2.20 4.77 12.29", "F 0.58 6.08 12.29", "F 3.66 3.32 12.28", "F 8.38 0.63 12.28"], "others": ["Mo -0.39 4.51 10.91", "Mo 1.87 3.32 10.85", "Mo -0.91 2.02 10.84", "Mo 4.35 1.91 10.84", "Mo 5.23 7.24 10.84", "Mo 4.64 4.78 10.83", "Mo 6.63 0.80 10.83", "Mo 7.52 6.13 10.82", "Mo -0.03 7.48 10.82", "Mo 2.32 6.04 10.79", "Mo 7.13 3.40 10.79", "Mo 1.45 0.62 10.79", "Mo -1.41 6.68 8.71", "Mo 0.95 5.35 8.70", "Mo 8.54 4.01 8.70", "Mo 5.67 2.69 8.68", "Mo 3.79 6.72 8.68", "Mo 3.32 4.02 8.68", "Mo 8.05 1.34 8.68", "Mo 6.17 5.37 8.67", "Mo 5.21 0.00 8.67", "Mo 10.42 0.02 8.67", "Mo 2.84 1.36 8.67", "Mo 0.47 2.68 8.66"]}, "run_times": ["r²SCAN+rVV10 relaxation of the starting surface in our DFT code, with other functionals' single points (60 atoms): 2,404 s on 16 vCPUs (AMD EPYC).", "r²SCAN+rVV10 relaxations of a gas in our DFT code, with other functionals' single points, 6 runs (1 to 5 atoms): 29 to 1,851 s each on 8 vCPUs (AMD EPYC).", "relaxations with the treatment undone, on the learned potential PET-MAD-S (1.6): 23 s on 32 vCPUs (Intel Xeon).", "r²SCAN+rVV10 relaxations of the surfaces that products leave behind, in our DFT code, with other functionals' single points, 2 runs (59 to 63 atoms): 1,392 to 2,546 s each on 32 vCPUs (AMD EPYC, Intel Xeon).", "basin hopping on the learned potentials PET-MAD-XS and PET-MAD-S (1.6), 2 runs (64 atoms): 598 to 717 s each on 16 vCPUs (AMD EPYC).", "r²SCAN+rVV10 relaxations of a coverage's candidates in our DFT code, with other functionals' single points (64 atoms): 8,245 s on 32 vCPUs (Intel Xeon).", "relaxations with a learned potential, and not DFT (64 atoms): 1 s on one shared H100."]}